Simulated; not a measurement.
{"material": "amorphous SiO₂/largely crystalline HfO₂ with an oxide layer of 75% Na and 25% Dy", "family": "dipole layers between amorphous silica and largely crystalline hafnia", "design": {"dopant": "Na", "codopant": "Dy", "share": 25}, "added_cations_1e14_per_cm2": {"Dy": 1.81, "Na": 5.44}, "method": "Learned potentials made this structure. NEP89 quenched the two films, and PET-MAD relaxed them, and then, with every mass set to 25 u, melted the middle of the stack at 5000 K, held it at 3200 K for 4.5 ps, cooled it to 1400 K in 9 ps and then to 100 K, and relaxed it. r²SCAN in our DFT code at 500 eV (PAW, Γ point, dipole correction) then relaxed it for up to 12 steps, towards 0.12 eV/Å. Atoms tagged 0 stayed where the potentials put them, and those tagged 2 moved as one body. The undoped stacks' and crystalline oxides' values were calculated beforehand in our DFT code, with the same PAW files. A threshold shift is the vacuum step of a blank, which is the same stack with a layer of HfO₂, less this stack's. The learned potential is poor for open 4f shells, so it melted Y in place of Dy, and only the DFT relaxation tells the two apart. There Dy is trivalent, with its 4f electrons held in the core, so their levels are left out of the gap.", "check_against_measurements": "This method missed its check: for six elements, differences between mean shifts were 0.32 V off, where 0.25 was allowed and predicting no change gives 0.44. That supports a large change's direction, and not its size. The other quantities are unchecked. Measured with Dy alone, in other stacks: about −0.25 V from a 1 nm cap, of which an unknown share reached the interface (Van Elshocht et al., Journal of Vacuum Science and Technology B 27, 209, 2009). No measured shift was compared for Na.", "limits": "There is no silicon channel, gate metal or fixed charge, and the layer was put at the interface by hand. The potentials have no explicit long-range electrostatics. PET-MAD's energies favour large dipoles more than r²SCAN's do, so it probably exaggerates differences between layers. The slab's free faces can set its gap. The melt's height is fixed by an assumed volume for each oxide, which the added thickness mostly repeats.", "note": "This is one small glass. Its step scatters from glass to glass by 0.6 to 1.2 V, depending on the layer, so only the mean of many is a prediction. A state's shares are as our DFT code divides it among the atoms, and another division would give other shares.", "caution": "Some of these results are doubtful; see the notes after them.", "zero_of_the_shifts": "The blank only adds HfO₂ to HfO₂, which should shift nothing, yet its vacuum step lies 0.26 ± 0.05 V from that of the stack with no layer, for an unknown cause. So the zero of these shifts is unsure by about that much, and those from the blank were mostly more negative than the measured ones.", "threshold_shift_of_all_cells_V": {"mean": -1.34, "standard_error": 0.082, "cells": 127, "mean_from_the_stack_with_no_layer": -1.087}, "r2SCAN": {"vacuum_step_hafnia_less_silica_eV": 0.487, "slab_gap_eV": 3.776, "highest_filled_state_shares": {"O": 0.95, "Si": 0.03, "Hf": 0.02, "Na": 0.0, "Dy": 0.0}, "lowest_empty_state_shares": {"O": 0.69, "Si": 0.24, "Hf": 0.02, "Na": 0.03, "Dy": 0.02}, "threshold_shift_V": -1.882, "largest_force_left_eV_per_angstrom": 0.103, "dopants": {"Dy": {"effective_coordination_number": 5.44, "oxygen_bond_angstrom": 2.266, "share_of_its_oxygens_on_Si": 0.17, "share_of_its_oxygens_on_Hf": 0.83}, "Na": {"effective_coordination_number": 4.23, "oxygen_bond_angstrom": 2.376, "share_of_its_oxygens_on_Si": 0.5, "share_of_its_oxygens_on_Hf": 0.59}}, "Si_O_Si_bridges": 44, "oxygens_on_one_Si": 8, "O_O_bonds": 0}, "structure_from_the_learned_potentials": {"cell_angstrom": [10.5, 10.5, 28.0], "elements": "O O Si O Si O O O O O Si Si O O O O O O O Si O O Si O O O O O Si O O O O Si O Si O Si O O Si O O O Si O O O Si O Si Si Si Si Si O O O O O O O O O Si Si Si Si O Si O Si O O O Hf O O O O O O O Hf Hf O O O O O Hf Hf O O O O O O Hf Hf O O Hf O Hf O O Hf Hf O Hf Hf O O Hf O Hf O O Hf O O O O O O Hf O Hf O O Hf O O O Hf O Hf Hf O O Hf Hf O Na O O Na O Dy O Na Na Na Na O Dy O", "tags": "11101100100001111100010011001010101110101001101101000000001100000111111121221212111222211121221111211111122112211222122221212222112211121122211211111111111111", "positions_angstrom": [[1.586, 3.532, 11.934], [10.152, 4.661, 9.307], [2.309, 0.417, 9.357], [2.556, 7.418, 8.587], [2.303, 2.118, 11.701], [8.461, 1.76, 13.709], [2.048, 0.667, 7.76], [3.734, 3.728, 5.826], [1.531, 9.538, 9.771], [0.396, 8.59, 7.543], [4.088, 7.032, 8.237], [5.14, 9.681, 6.708], [4.251, 5.845, 7.149], [3.886, 2.38, 11.358], [2.099, 1.199, 12.985], [7.991, 4.416, 12.362], [0.14, 7.381, 9.767], [0.393, 5.65, 11.61], [7.866, 5.01, 7.438], [4.957, 4.532, 6.511], [5.914, 10.472, 7.909], [8.178, 0.014, 9.228], [1.022, 4.642, 8.4], [4.654, 8.32, 7.447], [6.138, 1.453, 10.187], [6.581, 8.636, 10.015], [7.579, 8.41, 7.738], [7.849, 2.363, 8.177], [8.584, 0.696, 12.503], [9.134, 9.117, 5.666], [9.812, 10.198, 12.446], [1.551, 3.405, 7.488], [7.088, 4.243, 9.838], [1.189, 8.236, 8.891], [7.32, 10.006, 12.558], [10.028, 5.968, 10.28], [5.019, 8.411, 11.947], [7.139, 3.821, 8.257], [2.882, 5.794, 12.161], [9.204, 5.132, 5.294], [1.878, 4.977, 11.256], [6.347, 9.361, 5.632], [3.873, 10.435, 6.035], [2.111, 4.916, 9.619], [6.753, 7.868, 15.469], [7.524, 7.031, 5.551], [6.269, 6.241, 11.528], [1.648, 1.544, 10.303], [2.306, 0.413, 6.176], [3.846, 0.231, 9.896], [7.704, 5.474, 5.889], [7.001, 9.549, 8.733], [0.225, 5.644, 5.682], [2.143, 3.384, 5.947], [7.676, 8.526, 6.113], [5.615, 3.677, 7.728], [6.231, 4.824, 5.482], [2.024, 1.841, 5.443], [4.765, 6.791, 9.647], [8.515, 1.659, 11.087], [0.423, 7.21, 5.226], [0.58, 5.734, 7.276], [1.295, 9.807, 5.511], [1.266, 4.502, 5.118], [0.193, 8.676, 5.951], [5.644, 7.513, 10.78], [7.424, 5.194, 11.127], [7.707, 1.521, 9.693], [8.519, 6.324, 10.592], [5.81, 9.491, 12.906], [4.971, 0.347, 12.443], [4.782, 1.08, 10.979], [9.184, 6.995, 21.048], [9.043, 0.856, 17.406], [7.435, 9.748, 22.821], [5.687, 8.459, 22.442], [10.331, 8.83, 18.033], [2.189, 4.475, 20.858], [2.423, 9.464, 17.59], [3.938, 2.065, 22.88], [0.528, 4.972, 14.836], [4.01, 1.24, 19.287], [7.321, 6.174, 19.038], [9.191, 3.216, 22.446], [0.436, 0.631, 21.347], [5.692, 4.467, 20.861], [0.44, 2.065, 22.875], [5.85, 1.316, 17.265], [0.286, 6.153, 19.213], [4.125, 6.521, 19.208], [9.185, 8.46, 22.44], [9.248, 7.432, 18.843], [3.932, 9.749, 22.816], [7.436, 7.307, 22.868], [5.303, 9.342, 17.925], [1.413, 7.926, 14.018], [9.186, 6.422, 17.126], [4.244, 3.642, 18.22], [7.436, 5.876, 21.342], [3.842, 4.558, 16.349], [7.353, 1.061, 19.339], [10.462, 3.468, 18.158], [3.927, 0.248, 17.521], [0.427, 1.154, 19.248], [0.664, 0.032, 17.5], [3.934, 7.309, 22.867], [3.936, 4.504, 22.813], [2.362, 1.409, 15.044], [7.277, 10.243, 17.662], [0.432, 9.75, 22.812], [3.935, 5.878, 21.342], [7.356, 5.294, 16.844], [3.396, 6.212, 15.291], [7.44, 2.063, 22.882], [3.937, 0.631, 21.354], [0.438, 4.506, 22.809], [1.97, 6.143, 13.982], [5.69, 9.718, 20.863], [2.187, 6.998, 21.044], [5.691, 3.213, 22.448], [2.189, 1.745, 21.059], [5.827, 4.316, 16.079], [5.686, 6.992, 21.051], [2.257, 1.608, 17.183], [2.184, 9.721, 20.858], [9.189, 4.47, 20.858], [2.189, 3.217, 22.444], [5.69, 1.742, 21.066], [5.752, 2.562, 18.902], [7.592, 8.724, 18.893], [9.187, 1.746, 21.062], [7.438, 0.628, 21.354], [3.864, 0.273, 15.446], [7.645, 9.138, 15.992], [7.473, 3.514, 18.363], [2.185, 8.461, 22.437], [3.211, 3.232, 15.063], [5.737, 7.556, 18.843], [0.436, 5.88, 21.336], [7.441, 4.504, 22.816], [9.18, 9.721, 20.861], [9.07, 2.234, 18.852], [0.091, 4.996, 16.923], [0.437, 7.31, 22.863], [2.114, 7.612, 18.855], [0.727, 0.324, 15.509], [8.807, 4.122, 16.012], [9.866, 9.141, 14.671], [2.045, 4.783, 17.34], [9.214, 3.814, 13.949], [5.76, 8.7, 14.349], [8.878, 8.748, 10.983], [1.405, 9.561, 12.465], [3.256, 8.498, 15.49], [6.11, 2.182, 15.132], [7.525, 6.553, 14.984], [2.138, 3.043, 18.884], [6.021, 7.118, 16.808]]}, "structure_after_r2SCAN": {"cell_angstrom": [10.5, 10.5, 28.0], "elements": "O O Si O Si O O O O O Si Si O O O O O O O Si O O Si O O O O O Si O O O O Si O Si O Si O O Si O O O Si O O O Si O Si Si Si Si Si O O O O O O O O O Si Si Si Si O Si O Si O O O Hf O O O O O O O Hf Hf O O O O O Hf Hf O O O O O O Hf Hf O O Hf O Hf O O Hf Hf O Hf Hf O O Hf O Hf O O Hf O O O O O O Hf O Hf O O Hf O O O Hf O Hf Hf O O Hf Hf O Na O O Na O Dy O Na Na Na Na O Dy O", "tags": "11101100100001111100010011001010101110101001101101000000001100000111111121221212111222211121221111211111122112211222122221212222112211121122211211111111111111", "positions_angstrom": [[1.735, 3.692, 11.875], [10.142, 4.644, 9.285], [2.296, 0.443, 9.339], [2.556, 7.418, 8.587], [2.426, 2.3, 11.488], [8.623, 2.006, 13.571], [2.048, 0.667, 7.76], [3.734, 3.728, 5.826], [1.535, 9.559, 9.756], [0.396, 8.59, 7.543], [4.088, 7.032, 8.237], [5.14, 9.681, 6.708], [4.251, 5.845, 7.149], [3.972, 2.578, 11.021], [2.353, 1.376, 12.76], [8.055, 4.503, 12.339], [0.145, 7.372, 9.748], [0.342, 5.653, 11.57], [7.866, 5.01, 7.438], [4.957, 4.532, 6.511], [5.914, 10.472, 7.909], [8.205, 0.002, 9.194], [1.022, 4.642, 8.4], [4.654, 8.32, 7.447], [6.208, 1.488, 10.073], [6.616, 8.639, 10.012], [7.579, 8.41, 7.738], [7.849, 2.363, 8.177], [8.692, 0.885, 12.419], [9.134, 9.117, 5.666], [9.882, 10.346, 12.388], [1.551, 3.405, 7.488], [7.062, 4.282, 9.826], [1.189, 8.236, 8.891], [7.368, 10.272, 12.371], [9.987, 5.974, 10.232], [5.073, 8.556, 11.909], [7.139, 3.821, 8.257], [2.888, 6.126, 11.908], [9.204, 5.132, 5.294], [1.887, 5.146, 11.192], [6.347, 9.361, 5.632], [3.873, 10.435, 6.035], [2.114, 4.98, 9.566], [7.055, 8.299, 15.162], [7.524, 7.031, 5.551], [6.252, 6.278, 11.544], [1.657, 1.656, 10.188], [2.306, 0.413, 6.176], [3.848, 0.29, 9.816], [7.704, 5.474, 5.889], [7.001, 9.549, 8.733], [0.225, 5.644, 5.682], [2.143, 3.384, 5.947], [7.676, 8.526, 6.113], [5.615, 3.677, 7.728], [6.231, 4.824, 5.482], [2.024, 1.841, 5.443], [4.785, 6.834, 9.641], [8.632, 1.785, 10.964], [0.423, 7.21, 5.226], [0.58, 5.734, 7.276], [1.295, 9.807, 5.511], [1.266, 4.502, 5.118], [0.193, 8.676, 5.951], [5.645, 7.558, 10.795], [7.41, 5.238, 11.116], [7.78, 1.519, 9.638], [8.48, 6.355, 10.5], [5.875, 9.746, 12.751], [4.984, 0.535, 12.268], [4.815, 1.21, 10.8], [9.548, 7.557, 20.625], [9.384, 1.408, 16.985], [7.798, 10.31, 22.399], [6.051, 9.021, 22.019], [10.625, 9.348, 17.479], [2.552, 5.037, 20.436], [2.771, 9.992, 17.19], [4.302, 2.627, 22.458], [0.86, 5.361, 14.607], [4.369, 1.778, 18.879], [7.702, 6.732, 18.691], [9.554, 3.778, 22.023], [0.8, 1.193, 20.925], [6.056, 5.029, 20.439], [0.804, 2.627, 22.452], [6.197, 1.856, 16.858], [0.632, 6.704, 18.723], [4.486, 7.076, 18.791], [9.549, 9.022, 22.018], [9.565, 7.995, 18.417], [4.295, 10.311, 22.393], [7.799, 7.87, 22.446], [5.654, 9.853, 17.487], [1.628, 8.297, 13.906], [9.471, 6.957, 16.722], [4.601, 4.173, 17.864], [7.8, 6.438, 20.919], [4.227, 5.066, 16.004], [7.706, 1.598, 18.916], [10.852, 4.0, 17.867], [4.29, 0.766, 17.129], [0.77, 1.664, 18.837], [1.016, 0.556, 17.105], [4.297, 7.872, 22.445], [4.3, 5.067, 22.391], [2.703, 1.956, 14.726], [7.624, 10.798, 17.213], [0.796, 10.312, 22.39], [4.298, 6.44, 20.919], [7.71, 5.743, 16.548], [3.801, 6.736, 14.988], [7.804, 2.625, 22.46], [4.301, 1.193, 20.931], [0.802, 5.068, 22.387], [2.267, 6.547, 13.82], [6.054, 10.28, 20.441], [2.551, 7.56, 20.621], [6.054, 3.775, 22.026], [2.553, 2.307, 20.637], [6.197, 4.793, 15.718], [6.05, 7.554, 20.629], [2.621, 2.137, 16.808], [2.548, 10.283, 20.435], [9.552, 5.032, 20.436], [2.553, 3.779, 22.021], [6.053, 2.304, 20.644], [6.106, 3.085, 18.519], [7.947, 9.303, 18.473], [9.551, 2.308, 20.639], [7.802, 1.19, 20.932], [4.219, 0.833, 15.07], [7.94, 9.606, 15.598], [7.822, 4.065, 18.015], [2.549, 9.024, 22.015], [3.546, 3.794, 14.664], [6.097, 8.122, 18.485], [0.799, 6.442, 20.914], [7.805, 5.066, 22.394], [9.544, 10.283, 20.439], [9.428, 2.751, 18.447], [0.457, 5.555, 16.698], [0.8, 7.872, 22.441], [2.496, 8.084, 18.38], [1.032, 0.903, 15.145], [9.164, 4.575, 15.742], [10.144, 9.427, 14.651], [2.424, 5.317, 16.998], [9.568, 4.036, 13.758], [5.871, 9.072, 14.225], [8.857, 8.737, 11.19], [1.478, 9.861, 12.38], [3.589, 9.001, 15.167], [6.355, 2.696, 14.679], [7.833, 7.05, 14.562], [2.518, 3.555, 18.522], [6.407, 7.548, 16.51]]}, "notes_on_the_results": {"known_limit": "Where our DFT code holds a lanthanide's 4f shell in the core, it uses pslibrary's PAW files with an added f projector. That projector was set by agreement with VASP, so a repeat in VASP isn't wholly independent. "}, "run_times": ["melt and quench of 2 cells with the learned potential PET-MAD, 64 runs (158 atoms): 2,603 to 5,170 s each on 4 vCPUs (AMD EPYC, Intel Xeon).", "r²SCAN relaxation in our DFT code, 127 runs (158 atoms): 119 to 779 s each on 16 vCPUs (AMD EPYC, Intel Xeon).", "HSE06 single point in our DFT code, 4 runs (158 atoms): 431 to 1,361 s each on 16 vCPUs (AMD EPYC, Intel Xeon)."]}